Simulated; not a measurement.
{"formula": "Ag5SbO4", "space_group": "C2/m", "property": "relaxed structure and formation energy", "method": {"name": "r²SCAN", "program": "dft", "known_error": "On oxides and halides in our tests, it missed measured formation enthalpies by 0.07 eV per atom and volumes by 1% on average. Its competing phases and elements may have used any of our builds. Put on one zero, their energies agreed within 0.13 meV per atom in nine of ten, but about one magnetic run in fifty ended in another state."}, "notes": ["A learned potential took the relaxation's first steps, and DFT finished it. No distortion of lower symmetry was looked for, except any that an order of spins or orbitals brings, so the crystal may be unstable against one.", "The values with spin–orbit coupling rest on a further run, with no atom moved. All the others leave it out.", "The hull is built from a list of measured and predicted phases of these elements, in the same method. Most of those were relaxed by a learned potential and then loosely by DFT, which in a few left the potential's cell as it was.", "In our tests the cohesive energies of 22 transition metals missed by 0.4 eV per atom on average, and a compound carries its elements' errors in proportion.", "The states at the Fermi level are averaged over about 0.1 eV.", "A label such as Ag1 counts that element's sites, in the structure's order.", "The formation energy is relative to fcc Ag, rhombohedral Sb and O₂ molecules.", "Our list of phases has no other structure of this formula, so none was compared."], "values": {"formation_energy_eV_per_atom": -0.55, "energy_above_hull_meV_per_atom": 77, "cohesive_energy_eV_per_atom": 3.38, "band_gap_eV": 0.0, "states_at_fermi_level_per_eV_per_atom": 0.12, "unenhanced_sommerfeld_coefficient_mJ_per_K2_per_mol_of_atoms": 0.29, "density_g_per_cm3": 8.49, "volume_Å3_per_atom": 14.18, "magnetic_order": "none", "formation_energy_with_spin_orbit_eV_per_atom": -0.544, "band_gap_with_spin_orbit_eV": 0.0, "states_at_fermi_level_with_spin_orbit_per_eV_per_atom": 0.12, "dimensions_of_bonding": 3, "is_polar": false, "nearest_neighbours_Å": {"Sb–O": 1.93, "Ag–O": 2.29}, "neighbours": {"Ag1": "4 O at 2.69 Å and 10 Ag (4 at 3.06, 2 at 3.09 and 4 at 3.20 Å)", "Ag2": "4 O (1 at 2.39, 2 at 2.40 and 1 at 2.62 Å) and 7 Ag at 2.82 to 3.20 Å", "Ag3": "3 O (1 at 2.29 and 2 at 2.95 Å) and 9 Ag at 2.78 to 3.09 Å", "Sb": "6 O (2 at 1.93 and 4 at 2.06 Å) [SbO₆ octahedron, angles 83 to 97°]", "O1": "1 Sb at 1.93 Å and 5 Ag (1 at 2.39, 2 at 2.40 and 2 at 2.95 Å)", "O2": "2 Sb at 2.06 Å (97° apart) and 4 Ag (1 at 2.29, 1 at 2.62 and 2 at 2.69 Å)"}, "shortest_distances_of_other_pairs_Å": {"Sb–Sb": 3.09, "Ag–Sb": 3.49}, "lowest_mixture_of_other_formulas": [{"formula": "AgSbO3", "space_group": "Fd-3m", "share_of_atoms": 0.5, "formation_energy_eV_per_atom": -1.151, "structure_is_from": "the Materials Project"}, {"formula": "Ag3O", "space_group": "P-31m", "share_of_atoms": 0.4, "formation_energy_eV_per_atom": -0.128, "structure_is_from": "the Materials Project"}, {"formula": "Ag", "share_of_atoms": 0.1}], "energy_above_that_mixture_meV_per_atom": 77}, "structure": {"cell": {"a": 13.244, "b": 3.09, "c": 7.082, "beta": 101.91}, "sites": [["Ag", "2a", 0, 0, 0], ["Ag", "4i", 0.3171, 0, 0.7185], ["Ag", "4i", 0.3239, 0, 0.1195], ["Sb", "2c", 0, 0, 0.5], ["O", "4i", 0.1475, 0, 0.5192], ["O", "4i", 0.4878, 0, 0.3052]], "relaxed_in": "r²SCAN", "before_relaxation": {"source": "a calculated one from the Alexandria database", "space_group": "C2/m", "cell": {"a": 13.263, "b": 3.136, "c": 7.305, "beta": 101.87}, "sites": [["Ag", "2a", 0, 0, 0], ["Ag", "4i", 0.3159, 0, 0.7176], ["Ag", "4i", 0.3256, 0, 0.1142], ["Sb", "2c", 0, 0, 0.5], ["O", "4i", 0.1489, 0, 0.511], ["O", "4i", 0.4854, 0, 0.3085]]}}, "notes_on_the_results": {"notes": ["Through its 4 O, Ag1 shares edges with 2 Ag and 2 Sb, and corners with 8 Ag (Ag–O–Ag 74 to 75°) and 4 Sb. Through its 4 O, Ag2 shares edges with 3 Ag and 2 Sb, and corners with 9 Ag (Ag–O–Ag 63 to 160°) and 1 Sb. Through its 3 O, Ag3 shares edges with 1 Ag and 2 Sb, and corners with 9 Ag (Ag–O–Ag 63 to 160°). Through its 6 O, Sb shares edges with 10 Ag and 2 Sb, and corners with 6 Ag.", "No lower state came from starting with parallel spins."]}, "run_times": {"relaxation_and_ground_state": ["The learned potential PET-MAD, first guess at the structure, which DFT may not use (10 atoms): 12 s on 4 vCPUs (AMD EPYC).", "r²SCAN single point, 2 runs (10 atoms): 10 s (80 k-points, spin-polarised) and 14 s (240 k-points, light settings) on 4 vCPUs (AMD EPYC).", "r²SCAN single point, 3 runs (10 atoms): from 8 s (240 k-points, spin-polarised, light settings) to 10 s (648 k-points) on 16 vCPUs (AMD EPYC), summing to 26 s.", "r²SCAN relaxation (10 atoms, 288 k-points, 7 steps): 15 s on 16 vCPUs (AMD EPYC).", "r²SCAN single point with band energies (10 atoms, 360 k-points, bands at 414 k-points): 12 s on 16 vCPUs (AMD EPYC).", "r²SCAN single point with density of states (10 atoms, 144 k-points, 1,152-point k-mesh for the density of states): 12 s on 16 vCPUs (AMD EPYC).", "r²SCAN+SOC single point with density of states (10 atoms, 144 k-points, 1,152-point k-mesh for the density of states): 34 s on 16 vCPUs (AMD EPYC).", "Together these used 29 vCPU-minutes."]}}